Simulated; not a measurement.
{"film": "amorphous Ga–Zn oxide (Ga:Zn = 2:1)", "defect": "an oxygen vacancy", "method": "Plane-wave PAW DFT in VASP 6.6.1, with the potentials In_d, Ga_d_GW, Zn, O and H, at 450 eV, in a periodic amorphous cell of about 72 metal atoms, made self-consistent at the one k-point (¼, ¼, ¼). Each run begins with a rough one in PBEsol, which in a charged cell gives a BRMIX warning, as it starts from neutral atoms. Every run is a single point at a structure that r²SCAN relaxed in our DFT code, in a cell that a learned potential had quenched. A defect's structure is a minimum from a search about one site. It needn't be the lowest there, nor its charge the stable one. The cell has one defect for about 100 O, and a uniform background cancels any charge. Its O are matched to the perfect film's by the least movement, which also names any vacant site, and a distance from the defect is from the nearest of that site and its H. r²SCAN and LAK are meta-GGAs, and HSE06 is a screened hybrid. A quadrupole coupling, as NMR sees it, is C_Q = eQV_zz/h, where V_zz is the largest principal value in size of the electric field gradient at the nucleus, with the atoms at rest and no spin. η is that tensor's asymmetry, from 0 to 1, and near 1 the sign of C_Q means little. Q is 2.85783 for ²H, −25.58 for ¹⁷O, 772 for ¹¹⁵In, 107 for ⁷¹Ga and 122 for ⁶⁷Zn, in mb (Pyykkö, Mol. Phys. 116, 1328, 2018), the last good to 8%. The cores are frozen, so their polarisation is left out. The atoms described are any H, any hydroxyl's O, the nearest metal to any H on metal and, where electrons are trapped, the nearby metal or pair of metals whose spheres gain most s electrons in r²SCAN. Beside an H, those must also match the metals that hold the electrons in our DFT code. If that leaves no O or no metal, the most changed one is added, which is that within 4 Å whose 1s level the defect moves most, up or down. In, Ga and Zn count as bonded to O within 2.65, 2.35 and 2.5 Å, and to H within 2.45, 2.2 and 2.25, and H to O within 1.3.", "film's_making": "The film is modelled by 8 cubic, periodic and stoichiometric cells of 168 atoms, with no surface and no hydrogen of their own. A learned potential cooled each from a melt, at 10 K/ps from 1,900 to 700 K, at no pressure. r²SCAN relaxed the cells to zero pressure, though a cube keeps a shear stress of about 1 GPa, and aged them: it put a vacancy (neutral, and +2) or a proton at each O, or a hydride beside each metal atom, relaxed, undid that and relaxed again, and kept any form that was over 0.04 eV lower with no O–O or metal–metal bond. A wider search can still find lower ones. A sputtered or ALD film isn't made so, and its structure may differ.", "known_errors": "Against PySCF's r²SCAN with all electrons in 11 small molecules, the gradients at In, Ga and Zn were on average 10 to 12% too small with the usual potentials, and 2 to 4% with semicore ones, which free the next s and p shells. With either they were about 4% too small at O, and 3% too large at H. In four cells of amorphous InGaZnO₄, semicore potentials raised In's by 10%, Ga's by 9% and Zn's by 4%. No value here is corrected for that. In five defects' cells with the usual potentials, a cutoff of 600 eV or four k-points moved an element's in r²SCAN by under 1% on average. No larger cell was tried, and no second code has repeated a film.", "lab_check": "Against seven measured couplings of Zn, Ga and O in crystalline oxides and hydroxides, r²SCAN's median miss was 20%, which misses our bar of 15%, LAK's 20% and HSE06's 18%. r²SCAN's were 20 to 26% too small at three Ga, 43% at the one Zn, and up to 17% too large at three O. With semicore potentials, which we tried afterwards, its median miss was 18%. We found none at In or H, or in a film.", "series": "Quadrupole couplings: oxygen vacancies in amorphous Ga–Zn oxide (Ga:Zn = 2:1)", "cell": {"name": "cell 3, site 103", "atoms_with_no_defect": "Ga48 Zn24 O96", "side_Å": 12.69, "film's_density_g/cm³": 5.08}, "charge": "+2", "metals_about_the_vacant_site_in_the_perfect_film": "Ga2Zn", "atoms_within_4_Å_of_the_defect_or_described_below,_by_their_numbers_in_this_cell,_xyz_in_Å": "the vacant site: 0.00 0.00 0.00; Zn 57: 2.27 0.85 -0.21; Ga 30: -0.10 2.30 1.04; O 138: -1.00 -1.80 -1.65; O 160: 0.85 2.49 -0.72; Ga 42: -1.91 -0.28 -2.05; O 163: 1.74 1.60 1.54; O 144: 2.69 -1.00 -0.12; O 85: -2.84 0.13 -0.52; Ga 6: -0.62 -2.86 -0.23; O 112: 0.99 -1.28 2.46; O 77: -0.70 1.41 2.53; O 162: -1.04 1.26 -2.65; O 111: 1.90 0.61 -2.56; Zn 49: 0.99 0.53 3.07; Ga 41: 2.17 -2.09 1.28; Ga 25: 0.63 1.98 -2.54; O 88: -1.71 2.88 0.22; O 158: 1.06 -3.26 0.32; O 102: -1.78 -3.02 1.25; Ga 11: -3.23 1.92 -0.08", "nuclei": [{"nucleus": "¹⁷O of atom 160", "is": "the most changed O within 4 Å", "neighbours_(and_how_many_O_each_metal_has)": "Ga at 1.90 Å (4 O), Ga at 1.90 Å (4 O), Ga at 2.01 Å (5 O), Zn at 2.22 Å (5 O)", "from_the_defect_Å": 2.72, "in_the_perfect_film": "Ga at 1.84 Å (4 O), Ga at 1.87 Å (4 O), Ga at 2.05 Å (5 O), Zn at 2.37 Å (6 O)", "moved_from_there_Å": 0.16, "in_the_perfect_film_in_r²SCAN": {"C_Q_MHz": 5.02, "η": 0.54}, "C_Q_MHz": {"r²SCAN": 4.49, "LAK": 4.32, "HSE06": 4.61}, "η": {"r²SCAN": 0.37, "LAK": 0.35, "HSE06": 0.4}}, {"nucleus": "⁷¹Ga of atom 6", "is": "the most changed metal within 4 Å", "neighbours": "O at 1.81, 1.82, 1.89 and 2.05 Å; nearest metal Zn at 2.81 Å", "from_the_defect_Å": 2.94, "in_the_perfect_film": "O at 1.83, 1.85, 1.86 and 1.91 Å; nearest metal Zn at 2.78 Å", "moved_from_there_Å": 1.17, "in_the_perfect_film_in_r²SCAN": {"C_Q_MHz": -15.1, "η": 0.97}, "C_Q_MHz": {"r²SCAN": 33.8, "LAK": 34.1, "HSE06": 35.3}, "η": {"r²SCAN": 0.66, "LAK": 0.65, "HSE06": 0.65}}], "other_atoms_within_4_Å": {"columns": "the atom (and its neighbours), its distance from the defect in Å, C_Q in MHz in the perfect film in r²SCAN, the same here in r²SCAN, LAK and HSE06, and η here in r²SCAN", "rows": ["Zn 57 (5 O, was 6 O) 2.43 12.0 26.6 27.1 27.0 0.12", "Ga 30 (5 O) 2.52 19.3 24.5 24.5 25.3 0.52", "O 138 (Ga2Zn) 2.64 5.33 4.77 4.38 5.01 0.92", "Ga 42 (4 O) 2.81 18.8 17.8 17.8 18.5 0.60", "O 163 (Ga2Zn2) 2.82 -2.52 -2.30 -2.24 -2.37 0.18", "O 144 (Ga2Zn) 2.87 -4.73 5.79 5.37 5.98 0.51", "O 85 (Ga3) 2.89 4.99 4.75 4.37 4.95 0.45", "O 112 (GaZn2, was GaZn3) 2.95 3.34 4.81 4.38 5.02 0.48", "O 77 (Ga2Zn) 2.98 4.39 4.37 4.06 4.54 0.77", "O 162 (Ga3) 3.11 -4.12 4.15 3.88 4.29 0.94", "O 111 (Ga3Zn) 3.24 3.68 4.09 3.86 4.26 0.32", "Zn 49 (4 O) 3.27 18.3 22.1 22.5 22.6 0.27", "Ga 41 (4 O) 3.27 -12.9 -13.8 -13.7 -14.3 0.43", "Ga 25 (4 O) 3.28 -12.3 -15.2 -15.3 -15.8 0.92", "O 88 (Ga3) 3.35 5.63 5.36 5.00 5.52 0.27", "O 158 (Ga2Zn) 3.44 4.88 -3.94 -3.72 -4.11 0.66", "O 102 (Ga2Zn, was Ga2Zn2) 3.72 -4.22 -6.40 -6.09 -6.61 0.94", "Ga 11 (4 O) 3.75 14.3 14.9 15.0 15.3 0.38"]}, "run_times": ["r²SCAN ground state, with core levels and field gradients, in VASP, 2 runs (167 to 168 atoms): 544 to 660 s each on 16 vCPUs (AMD EPYC, Intel Xeon).", "LAK ground state, with core levels and field gradients, in VASP (167 atoms): 540 s on 16 vCPUs (Intel Xeon).", "HSE06 ground state, with core levels and field gradients, in VASP (167 atoms): 4,631 s on 16 vCPUs (AMD EPYC)."]}